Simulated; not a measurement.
{"formula": "Pt2CrSe6", "space_group": "C2/m", "property": "lattice thermal conductivity", "of": {"temperature_K": 300}, "method": {"name": "the phonons' Boltzmann equation with three-phonon, four-phonon and isotope scattering but none by electrons or spins, and wave-like tunnelling between branches, on forces from r²SCAN+rVV10", "program": "The DFT code, phono3py 4.13 and FourPhonon 1.3, with our own scripts for the force constants", "known_error": "In our test on six metals, against the lattice's part in published calculations that have the electrons' scattering, three came within 15% and three were about 2 to 4 times too high, and four carbides and nitrides that we checked for their high values were 4 to 9 times too high."}, "notes": ["The crystal is taken as perfectly ordered, and any mixing of its elements on one kind of site, as in a solid solution, would usually lower the conductivity, and greatly if their masses differ widely.", "The conductivity is a mean over directions, for the perfect lattice as it is at 0 K, whether or not that survives to this temperature.", "The force constants were fitted to the forces in 158 randomly displaced supercells, without the long-range forces of Born charges, which need a gap.", "Across weak bonds the value is the least sure: in three layered crystals, other random supercells moved it by 11 to 24%, and the ratio of the best direction to the worst by up to 37%.", "The forces are those of the ferromagnetic state that was calculated, at 0 K. Heat that the spins carry is left out, and so is their scattering of phonons. That scattering would lower the lattice's part, above all where the spins are disordered.", "The strongest bonds set the cubic forces' share, which says little of a loosely held atom.", "The carriers' medians are weighted by the heat that each mode carries, and that of the free path needn't be the product of the other two. These medians follow whichever modes still carry the heat, so more scattering can raise them.", "The carriers' speed along a direction is only its part that way, and the figures that name no direction are of the mean.", "Branches are counted from the lowest at each wavevector.", "The phonons' mesh has 1,190 wavevectors, and a listed mode's share of the heat is that of all its equivalent wavevectors together. The modes nearest Γ also stand for the longer waves that the mesh misses, so their shares, and those of the lowest frequencies, depend on the mesh.", "Tunnelling between branches is in the conductivity, and is left out of the shares of the heat and of the medians.", "The grains' walls are taken to scatter every phonon. The values by axis within one grain include tunnelling.", "An element's sites are numbered in the order in which the structure lists them.", "The heat capacity and the diffusivity too are the vibrations' alone.", "The supercells' electrons are smeared by 0.2 eV, which weakens any anomaly that comes from the Fermi surface.", "Wavevectors q are in the reciprocal axes of the conventional cell.", "The values leave out spin–orbit coupling.", "The remaining notes are on the crystal's structure and ground state.", "Without a U, r²SCAN+rVV10 can turn an insulating sulfide or selenide with moments into a metal, as r²SCAN did GaV₄S₈ in our tests, though most such metals had no gap in HSE06 either.", "r²SCAN+rVV10 can give a metal moments that are too large, or that the real one lacks, and can choose the wrong order."], "caution": "Some of these results are doubtful; see the notes after them.", "values": {"conductivity_W_per_m_K": 9.4, "conductivity_by_axis_W_per_m_K": {"a": 1.8, "b": 19, "c": 5.7}, "principal_conductivities_W_per_m_K": [1.7, 7.4, 19], "isotopically_pure_conductivity_W_per_m_K": 9.6, "conductivity_in_100_nm_grains_W_per_m_K": 6.0, "conductivity_by_axis_within_one_100_nm_grain_W_per_m_K": {"a": 1.1, "b": 12, "c": 3.5}, "frequency_below_which_heat_is_carried_in_100_nm_grains_cm-1": {"50%": 59, "90%": 104}, "percent_of_heat_by_the_lowest_three_branches_in_100_nm_grains": 59, "lattice_thermal_diffusivity_mm2_per_s": 5.2, "isochoric_heat_capacity_MJ_per_m3_K": 1.81, "heat_carriers": {"median_free_path_nm": 46, "median_speed_km_per_s": 1.9, "median_lifetime_ps": 21, "percent_of_heat_capacity_that_carries_half_the_heat": 4.3}, "heat_carriers_along_the_best_direction": {"median_speed_km_per_s": 1.8, "median_lifetime_ps": 19, "percent_of_heat_capacity_that_carries_half_the_heat": 3.5}, "heat_carriers_along_the_worst_direction": {"median_speed_km_per_s": 0.89, "median_lifetime_ps": 35, "percent_of_heat_capacity_that_carries_half_the_heat": 0.48}, "frequency_below_which_heat_is_carried_cm-1": {"50%": 51, "90%": 94}, "percent_of_heat_by_frequency_cm-1": {"0 to 20": 13, "20 to 40": 23, "40 to 60": 25, "60 to 80": 22, "80 to 100": 9, "100 to 120": 4, "over 120": 5}, "percent_of_heat_by_branch": {"1": 22, "2": 23, "3": 22, "4": 10, "5": 8, "6": 4, "7 to 27": 12}, "modes_that_carry_the_most_heat": [{"branch": 3, "at": "q = (0, 1/17, 0)", "equivalent_wavevectors": 2, "frequency_cm-1": 20, "speed_km_per_s": 3.7, "lifetime_ps": 150, "percent_of_heat": 1.7}, {"branch": 3, "at": "q = (1/5, 1/17, −1/7)", "equivalent_wavevectors": 4, "frequency_cm-1": 22, "speed_km_per_s": 3.1, "lifetime_ps": 93, "percent_of_heat": 1.3}, {"branch": 3, "at": "q = (0, 0, 1/7)", "equivalent_wavevectors": 2, "frequency_cm-1": 18, "speed_km_per_s": 3.5, "lifetime_ps": 120, "percent_of_heat": 1.1}, {"branch": 3, "at": "q = (1/5, 1/17, 0)", "equivalent_wavevectors": 4, "frequency_cm-1": 25, "speed_km_per_s": 3.3, "lifetime_ps": 61, "percent_of_heat": 0.9}, {"branch": 3, "at": "q = (0, 1/17, 1/7)", "equivalent_wavevectors": 4, "frequency_cm-1": 26, "speed_km_per_s": 3.4, "lifetime_ps": 56, "percent_of_heat": 0.9}, {"branch": 2, "at": "q = (0, 1/17, 1/7)", "equivalent_wavevectors": 4, "frequency_cm-1": 15, "speed_km_per_s": 2.0, "lifetime_ps": 130, "percent_of_heat": 0.7}, {"branch": 3, "at": "q = (1/5, 0, 0)", "equivalent_wavevectors": 2, "frequency_cm-1": 17, "speed_km_per_s": 2.6, "lifetime_ps": 100, "percent_of_heat": 0.6}, {"branch": 3, "at": "q = (1/5, 2/17, −1/7)", "equivalent_wavevectors": 4, "frequency_cm-1": 40, "speed_km_per_s": 3.5, "lifetime_ps": 46, "percent_of_heat": 0.6}], "heat_capacity_weighted_anharmonic_linewidth_percent_of_frequency": 0.7, "cubic_forces_at_classical_thermal_displacements_percent_of_harmonic": 17, "four_phonon_percent_of_heat_carrying_phonons_scattering": 7, "tunnelling_percent_of_conductivity": 1}, "structure": {"cell": {"a": 11.425, "b": 3.69, "c": 10.235, "beta": 115.25}, "sites": [["Pt", "4i", 0.3367, 0, 0.67], ["Cr", "2a", 0, 0, 0], ["Se", "4i", 0.001, 0, 0.7544], ["Se", "4i", 0.3266, 0, 0.4205], ["Se", "4i", 0.3347, 0, 0.914]], "relaxed_in": "r²SCAN+rVV10", "starting_structure": "a calculated one from the Alexandria database"}, "ground_state": {"method": "r²SCAN+rVV10", "program": "dft", "energy_above_hull_meV_per_atom": 39, "magnetic_order": "ferromagnetic"}, "notes_on_the_results": {"notes": ["Its phonons live so long that scattering by electrons, which is left out, may well dominate. So the conductivity may be several times too high, and fall too fast with temperature.", "The direction of the lowest principal value lies 8° from a.", "In r²SCAN+rVV10 the crystal has no gap, or one of under 0.1 eV. Heat that electrons carry, which is most of a good metal's, is left out, and so is their scattering of phonons. In our test, InAs, InSb and black phosphorus, whose calculated gaps are under 0.1 eV, came within 13% of their measured conductivities. Cu, TiC and θ-TaN came within 15% of the lattice's part in published calculations that have that scattering, but W was 4 times as high. Al was about 2 to 3.5 times as high as published even without it. TiN, HfN, TaC and NbC, which were checked for their high values, were 4 to 9 times as high as published lattice parts.", "The conductivity would be 10% higher without four-phonon scattering, and 15% lower in the relaxation-time approximation.", "Our own correction for the longest sound waves, which phono3py's mesh samples poorly, gives 5% of the conductivity.", "By the fitted force constants, the lowest optical mode at Γ is 61 cm⁻¹, moving the atoms mostly along b, with 70% of its kinetic energy on Se (58% on Se3), 18% on Cr and 12% on Pt; and the lowest mode of the waves that double the cell, at q = (1, 0, 1/2), is 13 cm⁻¹, moving the atoms mostly along b, with 53% of its kinetic energy on Se (20% on Se3 and 16% on Se1) and 41% on Pt. Under 40 cm⁻¹ the fit can be off by tens of cm⁻¹, and can hide a weak instability. A mode can be low because its atoms are heavy, so these shares needn't show which atom is held most loosely.", "A separate calculation of its harmonic spectrum, by frozen waves, found no imaginary mode at its own wavevectors."]}, "run_times": {"this_property": ["Drawing of randomly displaced supercells: 2 s on 4 vCPUs (AMD EPYC).", "r²SCAN+rVV10 single point, 162 runs (spin-polarised): from 21 s (27 atoms, 3×3×3 k-mesh) to 4.2 min (45 atoms, 48 k-points) on 16 vCPUs, summing to 3.5 h.", "phono3py and FourPhonon, phonon Boltzmann transport with three-phonon scattering and randomly sampled four-phonon processes, after a fit of force constants to given forces (9 atoms, 1,190 three-phonon q-points): 5.9 min on 16 vCPUs (AMD EPYC).", "Together these used 57 vCPU-hours."]}}